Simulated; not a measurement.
{"formula": "(NH4)2NaAlF6", "space_group": "Fm-3m", "property": "Seebeck coefficient against doping and temperature", "of": {"carriers": "electrons"}, "method": {"name": "Boltzmann equation at a constant relaxation time, on r²SCAN's bands with spin–orbit coupling", "program": "The DFT code and BoltzTraP2 26.3.1", "known_error": "In our only tests with gaps over 1 eV in r²SCAN, on three oxides and TiCoSb, whose gaps reach 2.2 eV, it fell short of all 14 measured coefficients, typically by a third."}, "notes": ["BoltzTraP2 interpolated the bands from 37 k-points that symmetry leaves distinct, and misses further points near the edges by about 1 meV.", "Each mass is that of one parabolic band with as many electrons and the same conductivity or Seebeck coefficient.", "While one sign of carrier conducts, the coefficient depends on how the relaxation time changes with energy, and not on its length. The second set of values has scattering in proportion to the density of states, which in doped crystals missed measurements by more, nearly always falling short, and sometimes had the wrong sign.", "The highest power factor is sought among the dopings of 10¹⁷ to 10²¹ per cm³ that give the coefficient the carriers' own sign, and leave the Fermi level within 0.5 eV of the gap.", "Doping only moves the Fermi level in the static crystal's bands, which is crude at 10²¹ per cm³. Phonon drag and polarons are left out, and whether the crystal can be so doped or so heated isn't calculated.", "The remaining notes are on the crystal's structure and ground state.", "The gap in r²SCAN is typically 20 to 30% too narrow, by our tests."], "caution": "Some of these results are doubtful; see the notes after them.", "values": {"net_doping_per_cm3": [1e+18, 1e+19, 1e+20, 1e+21], "seebeck_coefficient_microvolt_per_K": {"300 K": [-413, -221, -72, null], "600 K": [-503, -307, -130, null], "900 K": [-556, -359, -174, null]}, "seebeck_coefficient_with_scattering_by_density_of_states_microvolt_per_K": {"300 K": [-364, -179, -48, null], "600 K": [-455, -261, -95, null], "900 K": [-508, -312, -133, null]}, "conductivity_over_relaxation_time_1e18_per_ohm_m_s": {"300 K": [0.052, 0.52, 5.1, null], "600 K": [0.051, 0.51, 5.0, null], "900 K": [0.05, 0.5, 5.0, null]}, "fermi_level_above_the_conduction_band_bottom_eV": {"300 K": [-0.06, 0.01, 0.14, null], "600 K": [-0.17, -0.05, 0.13, null], "900 K": [-0.31, -0.12, 0.1, null]}, "conductivity_mass_in_electron_masses": {"300 K": [0.54, 0.54, 0.55, null], "600 K": [0.55, 0.55, 0.56, null], "900 K": [0.56, 0.56, 0.57, null]}, "seebeck_mass_in_electron_masses": {"300 K": [0.53, 0.54, 0.54, null], "600 K": [0.54, 0.54, 0.54, null], "900 K": [0.54, 0.54, 0.55, null]}, "highest_power_factor_over_relaxation_time_1e10_W_per_m_K2_s": {"300 K": 3.1, "600 K": 8.5, "900 K": 16}, "doping_at_that_power_factor_per_cm3": {"300 K": 4e+19, "600 K": 1e+20, "900 K": 2e+20}, "seebeck_coefficient_at_that_power_factor_microvolt_per_K": {"300 K": -129, "600 K": -130, "900 K": -131}, "gap_of_these_bands_eV": 7.62}, "structure": {"cell": {"a": 8.364}, "sites": [["Na", "4a", 0, 0, 0], ["Al", "4b", 0.5, 0.5, 0.5], ["N", "8c", 0.25, 0.25, 0.25], ["H", "32f", 0.3204, 0.3204, 0.3204], ["F", "24e", 0.2832, 0, 0]], "relaxed_in": "r²SCAN", "starting_structure": "a measured one from the Crystallography Open Database"}, "ground_state": {"method": "r²SCAN", "program": "dft", "energy_above_hull_meV_per_atom": 0, "magnetic_order": "none"}, "notes_on_the_results": {"notes": ["The bands have a gap of 7.62 eV, against a gap of 7.63 eV without spin–orbit coupling.", "Within 0.3 eV of their bottom, the conduction bands have minima at Γ (one valley).", "A null Seebeck coefficient at one doping is where the Fermi level would lie over 0.5 eV beyond the gap, which wasn't calculated."]}, "run_times": {"this_property": ["r²SCAN+SOC single point with band energies, 2 runs (18 atoms, 4×4×4 k-mesh): 6 s (bands at 20 k-points) and 8 s (bands at 38 k-points) on 16 vCPUs (AMD EPYC).", "r²SCAN+SOC single point with band energies (18 atoms, 4×4×4 k-mesh, bands at 7 k-points): 12 s on 4 vCPUs (AMD EPYC).", "BoltzTraP2, band interpolation and Boltzmann transport (18 atoms, 10 bands, 37 irreducible k-points): 6 s on 4 vCPUs (AMD EPYC).", "BoltzTraP2, band interpolation and search for valleys (18 atoms, 10 bands, 37 irreducible k-points): 4 s on 4 vCPUs (AMD EPYC).", "Together these used 5.2 vCPU-minutes."]}}